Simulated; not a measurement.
{"formula": "BeGeN2", "space_group": "I-42d", "property": "point defect", "of": {"defect": "Li on Be's site"}, "method": {"name": "HSE06 supercell at one k-point, with the atoms held where r²SCAN left them after a search in PBEsol, and corrected for its size", "program": "VASP 6.6.1, with our DFT code for the band gap and the permittivities, and pydefect 0.10.1 for the correction", "known_error": "Only two deep acceptors' levels were checked, which were 0.06 and 0.13 eV deeper than measured; it binds localised holes less deeply than our study in r²SCAN, by up to 2 eV in the widest gaps."}, "notes": ["Charges from +3 to −1 were calculated, in a supercell of 96 atoms whose images lie 9.8 Å apart. There, at one mean-value k-point, away from Γ, VASP relaxed 15 defect structures with PBEsol, and then, with r²SCAN, the best at each charge that the defect held. A relaxation stops, often at its first step in the second functional, once it is predicted to gain under 4 meV more in the first or 8 meV in the second, and that gain is counted. One that runs out of steps may have up to 50 meV left. The size correction (after Kumagai and Oba) uses a static permittivity of 8.9 to 9.5 by axis.", "Only the nearest neighbours are listed, so longer bonds may be left out.", "The remaining notes are on the crystal's structure and ground state.", "The gap in r²SCAN is typically 20 to 30% too narrow, by our tests."], "caution": "Some of these results are doubtful; see the notes after them.", "values": {"host_band_gap_eV": 4.46, "stable_charges": [0, -1], "further_charges_may_be_stable": true, "transition_levels": [{"charges": "0/-1", "above_valence_band_eV": 0.54, "below_conduction_band_eV": 3.92}]}, "structure": {"cell": {"a": 4.177, "c": 8.429}, "sites": [["Be", "4a", 0, 0, 0], ["Ge", "4b", 0, 0, 0.5], ["N", "8d", 0.2321, 0.25, 0.125]], "relaxed_in": "r²SCAN", "starting_structure": "a calculated one from the Alexandria database"}, "ground_state": {"method": "r²SCAN", "program": "our DFT code", "energy_above_hull_meV_per_atom": 0, "magnetic_order": "none"}, "notes_on_the_results": {"notes": ["VASP then ran HSE06 on two of the defect's structures and on the perfect cell, with the atoms held. Those are the states that were stable in r²SCAN or might become so, and the hybrid hasn't tested any other charge. The valence-band top is the perfect cell's highest level, moved by r²SCAN's step from its k-point to the true top, and the gap of 4.5 eV is HSE06's by our DFT code.", "As the Fermi level rises through the gap, the defect's charge goes from 0 to −1. (0/−1) lies 0.54 eV above the valence-band top and 3.92 eV below the conduction-band bottom. No positive state was found to be stable in the gap (but no starting structure put a second hole into the first one's distortion).", "Counting from the valence-band top, the study from r²SCAN's energies, in the same gap, has (0/−1) at 0.81 eV. That study's energy at a charge of 0 isn't plain r²SCAN's, whose self-interaction tends to spread a carrier. The trapped hole's energy is taken from its orbital, as calculated in the same structure without that carrier.", "At a charge of −1, it has 4 N at 1.92 Å, where Be had 4 N at 1.77 Å. At a charge of 0, with one unpaired electron and 56% of the atoms' spin on one N, it has 4 N at 1.88 to 2.09 Å, where Be had 4 N at 1.77 Å.", "With self-interaction taken out, the study in r²SCAN traps a hole 0.81 eV from the valence-band top, at a charge of 0. Methods can differ by half an eV or more on such a carrier, even on one structure.", "HSE06 often makes so wide a gap too narrow, by a few tenths of an eV or, in the widest, by over 2 eV, so levels may lie further from one edge or both than is given, and one just inside the true gap may be missed.", "Another form of this crystal is 3 meV per atom lower, so this one may be unstable to a distortion that this supercell can't hold."]}, "run_times": {"this_property": ["Our DFT code, r²SCAN single point (8 atoms, 128 k-points): 6 s on 4 vCPUs (AMD EPYC).", "Our DFT code, HSE06 single point with band energies (8 atoms, 75 k-points, bands at 1 k-point): 10 s on 16 vCPUs (AMD EPYC).", "Our DFT code, r²SCAN single point with band energies (8 atoms, 245 k-points, bands at 4 k-points): 4 s on 4 vCPUs (AMD EPYC).", "Our DFT code, r²SCAN DFPT Γ-point phonons, permittivity and Born charges with their ground state (8 atoms, 128 k-points, further k-points of its own for the field's response): 21 s on 4 vCPUs (AMD EPYC).", "pydefect, finite-size charge corrections, 22 runs: 2 to 6 s each on 4 vCPUs (AMD EPYC), summing to 57 s.", "Its runs, timed or not, include those on the perfect crystal, and the semilocal search for the defect's structures."]}}